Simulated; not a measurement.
{"formula": "Ti6O11", "space_group": "P-1", "property": "relaxed structure and formation energy", "method": {"name": "r²SCAN+U (U = 1.4 eV on Ti)", "program": "dft", "known_error": "On oxides and halides with a U in our tests, it missed measured formation enthalpies by 0.03 eV per atom and volumes by 1% on average. Its competing phases and elements may have used one too. Put on one zero, their energies agreed within 0.13 meV per atom in nine of ten, but about one magnetic run in fifty ended in another state."}, "notes": ["A learned potential took the relaxation's first steps, and DFT finished it. No distortion of lower symmetry was looked for, except any that an order of spins or orbitals brings, so the crystal may be unstable against one.", "The hull is built from a list of measured and predicted phases of these elements, in the same method. Most of those were relaxed by a learned potential and then loosely by DFT, which in a few left the potential's cell as it was.", "The energies of the metals with a U, and of O₂, F₂ and Cl₂, each have a shift that is fitted to measured formation enthalpies.", "A label such as Ti1 counts that element's sites, in the structure's order.", "The formation energy is relative to Ti's fitted energy and O₂'s fitted energy.", "Its gap is called direct or indirect in the zone of the magnetic cell, which is twice as large as the crystal's primitive cell and folds its bands.", "In our tests on six oxides and oxyhalides of Ti or V with one d electron, the gap in r²SCAN with a U was 0.1 to 0.7 eV too narrow in three, but about 0.8 too wide in the three whose measured gaps are only 0.1 to 0.2 eV.", "r²SCAN+U can choose the wrong magnetic order, or give one to a crystal that really has none.", "A U can give moments to a compound with one d electron that really has none, as it does the metal SrVO₃, and VO₂, whose ions really pair."], "caution": "Some of these results are doubtful; see the notes after them.", "values": {"formation_energy_eV_per_atom": -3.26, "energy_above_hull_meV_per_atom": 4, "band_gap_eV": 0.5, "gap_is_direct": false, "least_direct_gap_eV": 0.59, "density_g_per_cm3": 4.25, "volume_Å3_per_atom": 10.64, "magnetic_order": "antiferromagnetic", "kind_of_order_is_decided_in_this_method": false, "net_moment_μB_per_formula_unit": 0.0, "dimensions_of_bonding": 3, "is_polar": false, "nearest_neighbours_Å": {"Ti–O": 1.8}, "neighbours": {"Ti1": "6 O at 1.88 to 2.15 Å [TiO₆ octahedron, uneven bonds, angles 76 to 106°]", "Ti2, Ti3, Ti4, Ti5 and Ti6": "6 O at 1.80 to 2.25 Å [TiO₆ octahedron, uneven bonds, angles 75 to 106°]", "O1": "4 Ti at 1.99 to 2.15 Å", "O2, O4, O7, O8, O9, O10 and O11": "3 Ti at 1.80 to 2.09 Å", "O3": "3 Ti at 1.95 Å", "O5 and O6": "4 Ti at 1.95 to 2.25 Å"}, "shortest_distances_of_other_pairs_Å": {"Ti–Ti": 2.81}, "lowest_mixture_of_other_formulas": [{"formula": "TiO2", "space_group": "I4_1/amd", "share_of_atoms": 0.529, "formation_energy_eV_per_atom": -3.301, "structure_is_from": "the Materials Project"}, {"formula": "Ti3O5", "space_group": "Cmc2_1", "share_of_atoms": 0.471, "formation_energy_eV_per_atom": -3.22, "structure_is_from": "our own calculations"}], "energy_above_that_mixture_meV_per_atom": 4}, "measured": ["Measured at an unlisted temperature: a = 5.552 Å, b = 7.126 Å, c = 9.713 Å, α = 89.82°, β = 79.75° and γ = 71.49° (Journal of Solid State Chemistry, 1982; COD 1008195). The relaxed volume is 1.1% larger. In the measured cell, the relaxed fractional coordinates put every atom within 0.07 Å of its measured place.", "Measured: formation enthalpy -5248.1 kJ/mol (298 K).", "Measured: formation enthalpy -5248.1 kJ/mol, or -3.1996 eV/atom (298 K).", "Measured: volume 10.52 Å³/atom (diffraction)."], "structure": {"cell": {"a": 5.601, "b": 7.152, "c": 9.72, "alpha": 89.73, "beta": 79.42, "gamma": 71.28}, "sites": [["Ti", "2i", 0.1783, 0.3033, 0.0685], ["Ti", "2i", 0.1863, 0.8009, 0.0638], ["Ti", "2i", 0.2269, 0.366, 0.4175], ["Ti", "2i", 0.2213, 0.8651, 0.4183], ["Ti", "2i", 0.3094, 0.4318, 0.7593], ["Ti", "2i", 0.3163, 0.9357, 0.7552], ["O", "2i", 0.0038, 0.6035, 0.1074], ["O", "2i", 0.052, 0.9269, 0.2433], ["O", "2i", 0.1022, 0.1465, 0.4729], ["O", "2i", 0.1218, 0.484, 0.6128], ["O", "2i", 0.1907, 0.6999, 0.856], ["O", "2i", 0.2156, 0.0331, 0.9645], ["O", "2i", 0.3486, 0.2356, 0.2197], ["O", "2i", 0.369, 0.5773, 0.3467], ["O", "2i", 0.4014, 0.8032, 0.5775], ["O", "2i", 0.4337, 0.1445, 0.7043], ["O", "2i", 0.4814, 0.328, 0.9302]], "relaxed_in": "r²SCAN+U (U = 1.4 eV on Ti)", "before_relaxation": {"source": "a measured one from the Crystallography Open Database", "space_group": "P-1", "cell": {"a": 5.552, "b": 7.126, "c": 9.713, "alpha": 89.82, "beta": 79.75, "gamma": 71.49}, "sites": [["Ti", "2i", 0.176, 0.3049, 0.0665], ["Ti", "2i", 0.1849, 0.8027, 0.0618], ["Ti", "2i", 0.2264, 0.3618, 0.4162], ["Ti", "2i", 0.2306, 0.8587, 0.4139], ["Ti", "2i", 0.308, 0.4286, 0.7597], ["Ti", "2i", 0.3122, 0.9299, 0.7559], ["O", "2i", 0.0137, 0.5963, 0.1075], ["O", "2i", 0.055, 0.9261, 0.2431], ["O", "2i", 0.0975, 0.1397, 0.4744], ["O", "2i", 0.1239, 0.483, 0.609], ["O", "2i", 0.1874, 0.7042, 0.8558], ["O", "2i", 0.213, 0.0409, 0.9655], ["O", "2i", 0.3415, 0.2356, 0.2172], ["O", "2i", 0.3591, 0.5798, 0.3486], ["O", "2i", 0.4032, 0.801, 0.5765], ["O", "2i", 0.4381, 0.1405, 0.7015], ["O", "2i", 0.4731, 0.3293, 0.9333]]}}, "notes_on_the_results": {"notes": ["Through their 6 O, Ti1 and Ti2 each share a face with 1 Ti, edges with 3 Ti, and corners with 7 Ti (Ti–O–Ti 123 to 141°). Through their 6 O, Ti3 and Ti4 each share edges with 2 Ti, and corners with 8 Ti (Ti–O–Ti 125 to 139°). Through their 6 O, Ti5 and Ti6 each share edges with 3 Ti, and corners with 8 Ti (Ti–O–Ti 120 to 141°).", "The TiO₂ in the mixture lies 8 meV per atom below its usual form, which is in space group P4_2/mnm (COD 9001681).", "The Ti₃O₅ in the mixture lies 24 meV per atom below a measured form, which is in space group C2/m (COD 2310725).", "Another structure of this formula, one from the Materials Project in space group C2/m, lies 12 meV per atom above the crystal.", "The relaxed crystal is itself among the listed phases, one from the Materials Project, and the Materials Project or the COD lists a sample in its space group.", "The magnetic order is undecided, since the lowest states are too close to rank with confidence.", "Occupations of the d shells' natural orbitals, out of 1 for each spin, with U = 1.4 eV on Ti: Ti1, majority 0.84, 0.25, 0.20, 0.14, 0.12 and minority 0.23, 0.20, 0.13, 0.11, 0.07; Ti2, majority 0.29, 0.27, 0.23, 0.16, 0.15 and minority 0.28 × 2, 0.21, 0.17, 0.15; Ti3, majority 0.54, 0.29, 0.25, 0.14 × 2 and minority 0.25, 0.24, 0.13 × 2, 0.09; Ti4, majority 0.55, 0.26 × 2, 0.14, 0.13 and minority 0.26, 0.25, 0.13, 0.12, 0.10. Other sites are left out.", "The electrons with a U may settle in several states, and this is the lowest that a search found in this cell."]}, "run_times": {"relaxation_and_ground_state": ["The learned potential PET-MAD, first guess at the structure, which DFT may not use (34 atoms): 12 s on 4 vCPUs (AMD EPYC).", "r²SCAN+U single point, 41 runs: from 11 s (34 atoms, 60 k-points, light settings) to 4.5 min (68 atoms, 128 k-points, spin-polarised) on 16 vCPUs, summing to 47 min.", "r²SCAN+U search for the lowest filling of the orbitals, 2 runs (spin-polarised, light settings): 34 s (68 atoms, 6 k-points) and 90 s (34 atoms, 12 k-points) on 16 vCPUs (AMD EPYC).", "r²SCAN+U relaxation, 5 runs: from 47 s (34 atoms, 126 k-points, 6 steps) to 2.7 min (68 atoms, 60 k-points, spin-polarised, 2 steps) on 16 vCPUs, summing to 9.9 min.", "r²SCAN+U single point, 17 runs (spin-polarised, light settings): from 52 s to 2.9 min (both of those: 34 atoms, 60 k-points) on 16 vCPUs, summing to 26 min.", "r²SCAN+U single point with band energies, 3 runs (68 atoms, 128 k-points, spin-polarised): from 2.7 min (bands at 15 k-points) to 5.4 min (bands at 130 k-points) on 16 vCPUs, summing to 13 min.", "Together these used 26 vCPU-hours."]}}